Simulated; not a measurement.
{"material": "amorphous Al₀.₉Nb₀.₁O₁.₆ on 4H-SiC", "family": "amorphous insulators on GaN and silicon carbide", "design": {"channel": "4H-SiC", "host": "Al", "guest": "Nb", "share": 0.1, "nitrogen": 0}, "what": "one periodic stack of amorphous Al₀.₉Nb₀.₁O₁.₆ and 4H-SiC(0001), with two interfaces", "formula": "Al38Nb4C120H24O79Si120", "method": "Quenched from the melt with the learned potential PET-MAD, and partly relaxed in r²SCAN with the channel's inner planes held. The barriers use this stack's line-up, HSE06 edges for the channel, and dielectric-dependent PBE0 edges for the vibrating glass. The channel is two mirrored halves, whose backs are capped with hydrogen and face each other across a gap.", "check_against_measurements": {"summary": "Barriers for holes were compared with 18 photoemission values from three groups, mostly of simple oxides on GaN. A change of insulator within one group's values was 0.63 eV off, against 1.03 eV for predicting no change, but among the metal oxides alone it was hardly better than predicting no change. Barriers for electrons failed the same check (1.6 eV off, no better than no change), and oxynitrides, the interface's own dipole and the other properties are unchecked.", "properties": {"barrier for holes": {"bar": "missed, with an error in a change of 0.63 eV, where 0.5 was allowed and predicting no change gives 1.03", "least_change_taken_as_resolved": "0.65 eV"}}, "failed": {"barrier for electrons": "an error in a change of 1.63 eV, against a bar of 0.50 and 1.60 for predicting no change"}}, "known_limit": "Against 12 measured cases on GaN and SiC, ten of this method's conduction edges were within about 0.8 eV, as often high as low. MgO's was about 3 eV too low, and that of an oxide of Al and Ti 1.5 eV too high. So a change in the barrier for electrons between insulators was no better than predicting none.", "caveats": ["By our own rule, a cell is partly crystallised if its cations' strongest Bragg peak is over half a perfect crystal's. Glassy ones have 0.15 to 0.4 of it, and some lie between.", "The hybrid's gaps of these glasses can miss those of real films by about 2 eV either way. Silica's is 9.9 eV against a measured 8.9 (Afanas'ev and Stesmans, 2000), and MgO's barriers on GaN are 2.3 eV for holes and 0.1 for electrons, against a measured 1.2 and 2.8 (Supardan and colleagues, 2019)."], "against_photoemission": "This very pair wasn't compared. In the check's Al₂O₃ on 4H-SiC, the insulator's conduction edge over the channel's valence edge is 0.82 eV below one group's measured value, and the barrier for holes is 0.71 eV above one group's measured value. This design may miss by another amount.", "quench_ps": 13.8, "partly_crystallised": false, "strongest_bragg_peak_of_the_cations": 0.292, "barriers_ev": {"electrons": 0.708, "holes": 3.077}, "r2scan_gap_at_one_k_point_ev": 1.445, "largest_force_left_ev_angstrom": 0.182, "structure_from_learned_potential": {"lattice_angstrom": [[9.228, 5.328, 0.0], [-9.228, 5.328, 0.0], [0.0, 0.0, 44.229]], "sites_fractional": [["Si", 0.0029, 0.503, 0.6212], ["Si", 0.166, 0.8333, 0.62], ["Si", 0.0024, 0.0034, 0.6177], ["Si", 0.1671, 0.3329, 0.6186], ["Si", 0.3334, 0.6648, 0.6202], ["Si", 0.334, 0.1685, 0.6189], ["Si", 0.5028, 0.5049, 0.62], ["Si", 0.6699, 0.8389, 0.6195], ["Si", 0.4983, 0.0002, 0.6213], ["Si", 0.6701, 0.336, 0.6211], ["Si", 0.8343, 0.6742, 0.6215], ["Si", 0.8348, 0.1703, 0.6188], ["C", 0.1679, 0.6671, 0.6062], ["C", 0.333, 0.9996, 0.6057], ["C", 0.1681, 0.1686, 0.6039], ["C", 0.334, 0.5002, 0.6054], ["C", 0.4994, 0.8338, 0.6064], ["C", 0.504, 0.3369, 0.6063], ["C", 0.6695, 0.6707, 0.6055], ["C", 0.8355, 0.0052, 0.6046], ["C", 0.6662, 0.1672, 0.6062], ["C", 0.8368, 0.506, 0.6073], ["C", 0.0006, 0.8351, 0.6055], ["C", 0.0007, 0.3373, 0.6052], ["Si", 0.1666, 0.6664, 0.5631], ["Si", 0.3332, 0.9996, 0.563], ["Si", 0.167, 0.167, 0.5621], ["Si", 0.3335, 0.5, 0.5628], ["Si", 0.4996, 0.8333, 0.5633], ["Si", 0.5011, 0.3342, 0.5632], ["Si", 0.6674, 0.6671, 0.5629], ["Si", 0.8335, 0.0011, 0.5623], ["Si", 0.6662, 0.1665, 0.5631], ["Si", 0.834, 0.5014, 0.5636], ["Si", 0.9999, 0.8332, 0.5628], ["Si", 0.9999, 0.3343, 0.5626], ["C", 0.1667, 0.5, 0.5486], ["C", 0.3333, 0.8333, 0.5486], ["C", 0.1667, 1.0, 0.5486], ["C", 0.3333, 0.3333, 0.5486], ["C", 0.5, 0.6667, 0.5486], ["C", 0.5, 0.1667, 0.5486], ["C", 0.6667, 0.5, 0.5486], ["C", 0.8333, 0.8333, 0.5486], ["C", 0.6667, 1.0, 0.5486], ["C", 0.8333, 0.3333, 0.5486], ["C", 0.0, 0.6667, 0.5486], ["C", 0.0, 0.1667, 0.5486], ["Si", 0.1667, 0.5, 0.5057], ["Si", 0.3333, 0.8333, 0.5057], ["Si", 0.1667, 1.0, 0.5057], ["Si", 0.3333, 0.3333, 0.5057], ["Si", 0.5, 0.6667, 0.5057], ["Si", 0.5, 0.1667, 0.5057], ["Si", 0.6667, 0.5, 0.5057], ["Si", 0.8333, 0.8333, 0.5057], ["Si", 0.6667, 1.0, 0.5057], ["Si", 0.8333, 0.3333, 0.5057], ["Si", 0.0, 0.6667, 0.5057], ["Si", 0.0, 0.1667, 0.5057], ["C", 0.1667, 0.6667, 0.4915], ["C", 0.3333, 0.0, 0.4915], ["C", 0.1667, 0.1667, 0.4915], ["C", 0.3333, 0.5, 0.4915], ["C", 0.5, 0.8333, 0.4915], ["C", 0.5, 0.3333, 0.4915], ["C", 0.6667, 0.6667, 0.4915], ["C", 0.8333, 0.0, 0.4915], ["C", 0.6667, 0.1667, 0.4915], ["C", 0.8333, 0.5, 0.4915], ["C", 0.0, 0.8333, 0.4915], ["C", 0.0, 0.3333, 0.4915], ["Si", 0.1667, 0.6667, 0.4488], ["Si", 0.3333, 0.0, 0.4488], ["Si", 0.1667, 0.1667, 0.4488], ["Si", 0.3333, 0.5, 0.4488], ["Si", 0.5, 0.8333, 0.4488], ["Si", 0.5, 0.3333, 0.4488], ["Si", 0.6667, 0.6667, 0.4488], ["Si", 0.8333, 0.0, 0.4488], ["Si", 0.6667, 0.1667, 0.4488], ["Si", 0.8333, 0.5, 0.4488], ["Si", 0.0, 0.8333, 0.4488], ["Si", 0.0, 0.3333, 0.4488], ["C", 1.0, 0.5, 0.4347], ["C", 0.1667, 0.8333, 0.4347], ["C", 0.0, 0.0, 0.4347], ["C", 0.1667, 0.3333, 0.4347], ["C", 0.3333, 0.6667, 0.4347], ["C", 0.3333, 0.1667, 0.4347], ["C", 0.5, 0.5, 0.4347], ["C", 0.6667, 0.8333, 0.4347], ["C", 0.5, 1.0, 0.4347], ["C", 0.6667, 0.3333, 0.4347], ["C", 0.8333, 0.6667, 0.4347], ["C", 0.8333, 0.1667, 0.4347], ["Si", 1.0, 0.5, 0.3919], ["Si", 0.1667, 0.8333, 0.3919], ["Si", 0.0, 0.0, 0.3919], ["Si", 0.1667, 0.3333, 0.3919], ["Si", 0.3333, 0.6667, 0.3919], ["Si", 0.3333, 0.1667, 0.3919], ["Si", 0.5, 0.5, 0.3919], ["Si", 0.6667, 0.8333, 0.3919], ["Si", 0.5, 1.0, 0.3919], ["Si", 0.6667, 0.3333, 0.3919], ["Si", 0.8333, 0.6667, 0.3919], ["Si", 0.8333, 0.1667, 0.3919], ["C", 0.1667, 0.6667, 0.3776], ["C", 0.3333, 0.0, 0.3776], ["C", 0.1667, 0.1667, 0.3776], ["C", 0.3333, 0.5, 0.3776], ["C", 0.5, 0.8333, 0.3776], ["C", 0.5, 0.3333, 0.3776], ["C", 0.6667, 0.6667, 0.3776], ["C", 0.8333, 0.0, 0.3776], ["C", 0.6667, 0.1667, 0.3776], ["C", 0.8333, 0.5, 0.3776], ["C", 0.0, 0.8333, 0.3776], ["C", 0.0, 0.3333, 0.3776], ["H", 0.1667, 0.6667, 0.3534], ["H", 0.3333, 0.0, 0.3534], ["H", 0.1667, 0.1667, 0.3534], ["H", 0.3333, 0.5, 0.3534], ["H", 0.5, 0.8333, 0.3534], ["H", 0.5, 0.3333, 0.3534], ["H", 0.6667, 0.6667, 0.3534], ["H", 0.8333, 0.0, 0.3534], ["H", 0.6667, 0.1667, 0.3534], ["H", 0.8333, 0.5, 0.3534], ["H", 0.0, 0.8333, 0.3534], ["H", 0.0, 0.3333, 0.3534], ["Si", 0.0043, 0.5061, 0.0006], ["Si", 0.171, 0.8365, 0.9995], ["Si", 0.0026, 0.0075, 0.9998], ["Si", 0.1734, 0.3376, 0.9997], ["Si", 0.3321, 0.6665, 0.9998], ["Si", 0.3324, 0.1659, 0.9994], ["Si", 0.5013, 0.5079, 0.999], ["Si", 0.6725, 0.8379, 0.9993], ["Si", 0.5021, 0.0088, 0.999], ["Si", 0.6718, 0.3375, 0.0018], ["Si", 0.8295, 0.6652, 0.9995], ["Si", 0.8326, 0.1689, 0.0001], ["C", 0.169, 0.6706, 0.0148], ["C", 0.3349, 0.0027, 0.0144], ["C", 0.1694, 0.17, 0.0146], ["C", 0.3358, 0.5031, 0.0148], ["C", 0.5026, 0.838, 0.0117], ["C", 0.5009, 0.3372, 0.0123], ["C", 0.6676, 0.6702, 0.0143], ["C", 0.8351, 0.0039, 0.0143], ["C", 0.668, 0.1693, 0.0151], ["C", 0.8368, 0.5045, 0.0151], ["C", 0.0001, 0.8355, 0.012], ["C", 0.003, 0.3361, 0.0128], ["Si", 0.1671, 0.6674, 0.0571], ["Si", 0.3336, 0.0004, 0.0569], ["Si", 0.1672, 0.1672, 0.0569], ["Si", 0.3338, 0.5004, 0.057], ["Si", 0.5005, 0.8343, 0.056], ["Si", 0.4996, 0.3341, 0.0563], ["Si", 0.6666, 0.6672, 0.0569], ["Si", 0.8335, 0.0005, 0.0569], ["Si", 0.6666, 0.1666, 0.0573], ["Si", 0.8342, 0.5011, 0.0573], ["Si", 1.0, 0.8336, 0.0561], ["Si", 0.0007, 0.3337, 0.0565], ["C", 0.1667, 0.5, 0.071], ["C", 0.3333, 0.8333, 0.071], ["C", 0.1667, 1.0, 0.071], ["C", 0.3333, 0.3333, 0.071], ["C", 0.5, 0.6667, 0.071], ["C", 0.5, 0.1667, 0.071], ["C", 0.6667, 0.5, 0.071], ["C", 0.8333, 0.8333, 0.071], ["C", 0.6667, 1.0, 0.071], ["C", 0.8333, 0.3333, 0.071], ["C", 0.0, 0.6667, 0.071], ["C", 0.0, 0.1667, 0.071], ["Si", 0.1667, 0.5, 0.1139], ["Si", 0.3333, 0.8333, 0.1139], ["Si", 0.1667, 1.0, 0.1139], ["Si", 0.3333, 0.3333, 0.1139], ["Si", 0.5, 0.6667, 0.1139], ["Si", 0.5, 0.1667, 0.1139], ["Si", 0.6667, 0.5, 0.1139], ["Si", 0.8333, 0.8333, 0.1139], ["Si", 0.6667, 1.0, 0.1139], ["Si", 0.8333, 0.3333, 0.1139], ["Si", 0.0, 0.6667, 0.1139], ["Si", 0.0, 0.1667, 0.1139], ["C", 0.1667, 0.6667, 0.1281], ["C", 0.3333, 0.0, 0.1281], ["C", 0.1667, 0.1667, 0.1281], ["C", 0.3333, 0.5, 0.1281], ["C", 0.5, 0.8333, 0.1281], ["C", 0.5, 0.3333, 0.1281], ["C", 0.6667, 0.6667, 0.1281], ["C", 0.8333, 0.0, 0.1281], ["C", 0.6667, 0.1667, 0.1281], ["C", 0.8333, 0.5, 0.1281], ["C", 0.0, 0.8333, 0.1281], ["C", 0.0, 0.3333, 0.1281], ["Si", 0.1667, 0.6667, 0.1708], ["Si", 0.3333, 0.0, 0.1708], ["Si", 0.1667, 0.1667, 0.1708], ["Si", 0.3333, 0.5, 0.1708], ["Si", 0.5, 0.8333, 0.1708], ["Si", 0.5, 0.3333, 0.1708], ["Si", 0.6667, 0.6667, 0.1708], ["Si", 0.8333, 0.0, 0.1708], ["Si", 0.6667, 0.1667, 0.1708], ["Si", 0.8333, 0.5, 0.1708], ["Si", 0.0, 0.8333, 0.1708], ["Si", 0.0, 0.3333, 0.1708], ["C", 1.0, 0.5, 0.1849], ["C", 0.1667, 0.8333, 0.1849], ["C", 0.0, 0.0, 0.1849], ["C", 0.1667, 0.3333, 0.1849], ["C", 0.3333, 0.6667, 0.1849], ["C", 0.3333, 0.1667, 0.1849], ["C", 0.5, 0.5, 0.1849], ["C", 0.6667, 0.8333, 0.1849], ["C", 0.5, 1.0, 0.1849], ["C", 0.6667, 0.3333, 0.1849], ["C", 0.8333, 0.6667, 0.1849], ["C", 0.8333, 0.1667, 0.1849], ["Si", 1.0, 0.5, 0.2277], ["Si", 0.1667, 0.8333, 0.2277], ["Si", 0.0, 0.0, 0.2277], ["Si", 0.1667, 0.3333, 0.2277], ["Si", 0.3333, 0.6667, 0.2277], ["Si", 0.3333, 0.1667, 0.2277], ["Si", 0.5, 0.5, 0.2277], ["Si", 0.6667, 0.8333, 0.2277], ["Si", 0.5, 1.0, 0.2277], ["Si", 0.6667, 0.3333, 0.2277], ["Si", 0.8333, 0.6667, 0.2277], ["Si", 0.8333, 0.1667, 0.2277], ["C", 0.1667, 0.6667, 0.242], ["C", 0.3333, 0.0, 0.242], ["C", 0.1667, 0.1667, 0.242], ["C", 0.3333, 0.5, 0.242], ["C", 0.5, 0.8333, 0.242], ["C", 0.5, 0.3333, 0.242], ["C", 0.6667, 0.6667, 0.242], ["C", 0.8333, 0.0, 0.242], ["C", 0.6667, 0.1667, 0.242], ["C", 0.8333, 0.5, 0.242], ["C", 0.0, 0.8333, 0.242], ["C", 0.0, 0.3333, 0.242], ["H", 0.1667, 0.6667, 0.2662], ["H", 0.3333, 0.0, 0.2662], ["H", 0.1667, 0.1667, 0.2662], ["H", 0.3333, 0.5, 0.2662], ["H", 0.5, 0.8333, 0.2662], ["H", 0.5, 0.3333, 0.2662], ["H", 0.6667, 0.6667, 0.2662], ["H", 0.8333, 0.0, 0.2662], ["H", 0.6667, 0.1667, 0.2662], ["H", 0.8333, 0.5, 0.2662], ["H", 0.0, 0.8333, 0.2662], ["H", 0.0, 0.3333, 0.2662], ["O", 0.1456, 0.8114, 0.6568], ["Nb", 0.1624, 0.7922, 0.7438], ["O", 0.7052, 0.6013, 0.9062], ["O", 0.8086, 0.2941, 0.714], ["O", 0.8109, 0.1573, 0.963], ["O", 0.3811, 0.5716, 0.8656], ["Al", 0.0143, 0.832, 0.6817], ["O", 0.7119, 0.3809, 0.8125], ["O", 0.6963, 0.0618, 0.9137], ["O", 0.9852, 0.6455, 0.9189], ["Al", 0.6756, 0.1908, 0.9408], ["O", 0.8521, 0.8619, 0.9136], ["Al", 0.8941, 0.7008, 0.8936], ["O", 0.2046, 0.3813, 0.7608], ["O", 0.1358, 0.0375, 0.8055], ["Al", 0.6965, 0.2029, 0.8199], ["Al", 0.1763, 0.6412, 0.6841], ["O", 0.6862, 0.8543, 0.6556], ["Al", 0.3859, 0.7287, 0.8979], ["Al", 0.5788, 0.0668, 0.8861], ["Al", 0.3146, 0.0814, 0.8202], ["O", 0.1774, 0.6502, 0.765], ["O", 0.7655, 0.3576, 0.9148], ["O", 0.3156, 0.6437, 0.6576], ["O", 0.1416, 0.6121, 0.8385], ["O", 0.0038, 0.4958, 0.6602], ["O", 0.153, 0.3164, 0.6554], ["O", 0.0238, 0.8503, 0.756], ["O", 0.7741, 0.8609, 0.7944], ["Al", 0.384, 0.532, 0.683], ["O", 0.0208, 0.1675, 0.9177], ["O", 0.0051, 0.5233, 0.9634], ["O", 0.3299, 0.1672, 0.6547], ["O", 0.4824, 0.1325, 0.9095], ["O", 0.1991, 0.3415, 0.9627], ["O", 0.831, 0.1371, 0.8246], ["Al", 0.163, 0.671, 0.9367], ["Al", 0.7613, 0.5726, 0.8246], ["Al", 0.5494, 0.5645, 0.8802], ["O", 0.5437, 0.6917, 0.7023], ["O", 0.0103, 0.0382, 0.9632], ["O", 0.1462, 0.9933, 0.702], ["Al", 0.1843, 0.1855, 0.9387], ["O", 0.576, 0.2589, 0.7555], ["Al", 0.1854, 0.3417, 0.7219], ["O", 0.3549, 0.558, 0.8061], ["O", 0.424, 0.1273, 0.7101], ["O", 0.6973, 0.3422, 0.9652], ["Al", 0.9684, 0.8902, 0.7917], ["Al", 0.7189, 0.7573, 0.6826], ["O", 0.4683, 0.7057, 0.7598], ["Al", 0.9931, 0.1863, 0.845], ["Nb", 0.2083, 0.4818, 0.8431], ["Al", 0.1782, 0.2117, 0.7837], ["O", 0.6382, 0.6441, 0.8421], ["O", 0.5372, 0.3844, 0.8752], ["Al", 0.8196, 0.0516, 0.7886], ["O", 0.7283, 0.1401, 0.7761], ["Al", 0.4272, 0.9061, 0.8317], ["O", 0.6813, 0.218, 0.8617], ["O", 0.3852, 0.2404, 0.7933], ["Al", 0.3825, 0.1419, 0.75], ["Al", 0.5749, 0.3614, 0.7866], ["O", 0.5027, 0.5359, 0.9618], ["Al", 0.4549, 0.9915, 0.6953], ["Al", 0.1213, 0.0097, 0.8755], ["Al", 0.0801, 0.7422, 0.838], ["Nb", 0.5715, 0.6967, 0.8044], ["Al", 0.4962, 0.7988, 0.7252], ["O", 0.6979, 0.8392, 0.962], ["O", 0.8394, 0.7022, 0.6595], ["O", 0.3341, 0.8028, 0.7089], ["Nb", 0.8534, 0.0216, 0.9304], ["O", 0.6341, 0.5488, 0.7904], ["O", 0.1389, 0.2917, 0.8179], ["O", 0.3115, 0.1435, 0.9625], ["O", 0.3348, 0.3523, 0.7019], ["O", 0.506, 0.0422, 0.962], ["O", 0.506, 0.5273, 0.6563], ["Al", 0.0016, 0.1614, 0.6711], ["O", 0.5305, 0.8378, 0.8156], ["O", 0.309, 0.6413, 0.9636], ["O", 0.2219, 0.5145, 0.7062], ["O", 0.9749, 0.0712, 0.7688], ["O", 0.9359, 0.726, 0.8131], ["O", 0.7984, 0.6353, 0.9624], ["O", 0.8554, 0.1875, 0.6574], ["O", 0.0614, 0.6998, 0.7067], ["O", 0.5878, 0.9964, 0.7223], ["O", 0.0467, 0.8208, 0.8704], ["O", 0.1908, 0.8384, 0.9626], ["Al", 0.3862, 0.2304, 0.8932], ["O", 0.992, 0.0438, 0.8615], ["Al", 0.6838, 0.1805, 0.7401], ["Al", 0.8465, 0.5043, 0.9424], ["O", 0.253, 0.8828, 0.826], ["O", 0.5125, 0.6672, 0.9128], ["O", 0.321, 0.9588, 0.7593], ["O", 0.5004, 0.0862, 0.8189], ["O", 0.315, 0.8317, 0.9175], ["Al", 0.8345, 0.3354, 0.6766], ["Al", 0.3029, 0.1726, 0.6921], ["Al", 0.7085, 0.3838, 0.8789], ["O", 0.4723, 0.8906, 0.87], ["O", 0.8755, 0.8548, 0.7064], ["O", 0.2972, 0.1266, 0.8588], ["O", 0.3294, 0.3395, 0.9157], ["O", 0.2292, 0.5674, 0.9132], ["O", 0.0009, 0.0087, 0.6549], ["Al", 0.3308, 0.9929, 0.9369], ["O", 0.032, 0.173, 0.7101], ["O", 0.2098, 0.0591, 0.9124], ["Al", 0.3293, 0.4999, 0.9372], ["O", 0.8309, 0.5555, 0.8613], ["Al", 0.6642, 0.6788, 0.9391], ["Al", 0.0289, 0.0122, 0.73], ["Al", 0.2874, 0.5676, 0.7694], ["O", 0.4937, 0.9978, 0.6578], ["O", 0.0575, 0.3476, 0.866], ["O", 0.2217, 0.1557, 0.7467], ["O", 0.6928, 0.3366, 0.6574]]}, "structure_after_r2scan": {"lattice_angstrom": [[9.228, 5.328, 0.0], [-9.228, 5.328, 0.0], [0.0, 0.0, 44.229]], "sites_fractional": [["Si", 0.0012, 0.4992, 0.6215], ["Si", 0.1625, 0.8316, 0.6201], ["Si", 0.0002, 0.0008, 0.6164], ["Si", 0.1657, 0.3295, 0.6185], ["Si", 0.3312, 0.6604, 0.6206], ["Si", 0.3332, 0.1652, 0.6184], ["Si", 0.501, 0.5007, 0.6195], ["Si", 0.6667, 0.8349, 0.6196], ["Si", 0.4956, 0.9955, 0.6211], ["Si", 0.6685, 0.3326, 0.6211], ["Si", 0.8313, 0.6708, 0.6205], ["Si", 0.833, 0.1671, 0.6187], ["C", 0.1663, 0.6652, 0.6069], ["C", 0.3313, 0.9966, 0.6055], ["C", 0.1671, 0.166, 0.6037], ["C", 0.3323, 0.497, 0.6053], ["C", 0.4971, 0.8299, 0.6064], ["C", 0.5029, 0.3339, 0.6061], ["C", 0.6665, 0.6675, 0.6052], ["C", 0.8328, 0.0018, 0.6047], ["C", 0.6644, 0.1638, 0.6064], ["C", 0.8354, 0.503, 0.6075], ["C", 0.9979, 0.8327, 0.6048], ["C", 0.9994, 0.3343, 0.6053], ["Si", 0.1665, 0.6661, 0.5633], ["Si", 0.3329, 0.9989, 0.563], ["Si", 0.1669, 0.1667, 0.5619], ["Si", 0.3331, 0.4995, 0.5627], ["Si", 0.499, 0.8323, 0.5633], ["Si", 0.5011, 0.3337, 0.5631], ["Si", 0.6668, 0.6667, 0.5628], ["Si", 0.8329, 0.0005, 0.5623], ["Si", 0.6659, 0.1658, 0.5632], ["Si", 0.8339, 0.5009, 0.5636], ["Si", 0.9995, 0.8329, 0.5624], ["Si", 0.9998, 0.3339, 0.5627], ["C", 0.1667, 0.5, 0.5486], ["C", 0.3333, 0.8333, 0.5486], ["C", 0.1667, 1.0, 0.5486], ["C", 0.3333, 0.3333, 0.5486], ["C", 0.5, 0.6667, 0.5486], ["C", 0.5, 0.1667, 0.5486], ["C", 0.6667, 0.5, 0.5486], ["C", 0.8333, 0.8333, 0.5486], ["C", 0.6667, 1.0, 0.5486], ["C", 0.8333, 0.3333, 0.5486], ["C", 0.0, 0.6667, 0.5486], ["C", 0.0, 0.1667, 0.5486], ["Si", 0.1667, 0.5, 0.5057], ["Si", 0.3333, 0.8333, 0.5057], ["Si", 0.1667, 1.0, 0.5057], ["Si", 0.3333, 0.3333, 0.5057], ["Si", 0.5, 0.6667, 0.5057], ["Si", 0.5, 0.1667, 0.5057], ["Si", 0.6667, 0.5, 0.5057], ["Si", 0.8333, 0.8333, 0.5057], ["Si", 0.6667, 1.0, 0.5057], ["Si", 0.8333, 0.3333, 0.5057], ["Si", 0.0, 0.6667, 0.5057], ["Si", 0.0, 0.1667, 0.5057], ["C", 0.1667, 0.6667, 0.4915], ["C", 0.3333, 0.0, 0.4915], ["C", 0.1667, 0.1667, 0.4915], ["C", 0.3333, 0.5, 0.4915], ["C", 0.5, 0.8333, 0.4915], ["C", 0.5, 0.3333, 0.4915], ["C", 0.6667, 0.6667, 0.4915], ["C", 0.8333, 0.0, 0.4915], ["C", 0.6667, 0.1667, 0.4915], ["C", 0.8333, 0.5, 0.4915], ["C", 0.0, 0.8333, 0.4915], ["C", 0.0, 0.3333, 0.4915], ["Si", 0.1667, 0.6667, 0.4488], ["Si", 0.3333, 0.0, 0.4488], ["Si", 0.1667, 0.1667, 0.4488], ["Si", 0.3333, 0.5, 0.4488], ["Si", 0.5, 0.8333, 0.4488], ["Si", 0.5, 0.3333, 0.4488], ["Si", 0.6667, 0.6667, 0.4488], ["Si", 0.8333, 0.0, 0.4488], ["Si", 0.6667, 0.1667, 0.4488], ["Si", 0.8333, 0.5, 0.4488], ["Si", 0.0, 0.8333, 0.4488], ["Si", 0.0, 0.3333, 0.4488], ["C", 1.0, 0.5, 0.4347], ["C", 0.1667, 0.8333, 0.4347], ["C", 0.0, 0.0, 0.4347], ["C", 0.1667, 0.3333, 0.4347], ["C", 0.3333, 0.6667, 0.4347], ["C", 0.3333, 0.1667, 0.4347], ["C", 0.5, 0.5, 0.4347], ["C", 0.6667, 0.8333, 0.4347], ["C", 0.5, 1.0, 0.4347], ["C", 0.6667, 0.3333, 0.4347], ["C", 0.8333, 0.6667, 0.4347], ["C", 0.8333, 0.1667, 0.4347], ["Si", 1.0, 0.5, 0.3919], ["Si", 0.1667, 0.8333, 0.3919], ["Si", 0.0, 0.0, 0.3919], ["Si", 0.1667, 0.3333, 0.3919], ["Si", 0.3333, 0.6667, 0.3919], ["Si", 0.3333, 0.1667, 0.3919], ["Si", 0.5, 0.5, 0.3919], ["Si", 0.6667, 0.8333, 0.3919], ["Si", 0.5, 1.0, 0.3919], ["Si", 0.6667, 0.3333, 0.3919], ["Si", 0.8333, 0.6667, 0.3919], ["Si", 0.8333, 0.1667, 0.3919], ["C", 0.1667, 0.6667, 0.3776], ["C", 0.3333, 0.0, 0.3776], ["C", 0.1667, 0.1667, 0.3776], ["C", 0.3333, 0.5, 0.3776], ["C", 0.5, 0.8333, 0.3776], ["C", 0.5, 0.3333, 0.3776], ["C", 0.6667, 0.6667, 0.3776], ["C", 0.8333, 0.0, 0.3776], ["C", 0.6667, 0.1667, 0.3776], ["C", 0.8333, 0.5, 0.3776], ["C", 0.0, 0.8333, 0.3776], ["C", 0.0, 0.3333, 0.3776], ["H", 0.1667, 0.6667, 0.3534], ["H", 0.3333, 0.0, 0.3534], ["H", 0.1667, 0.1667, 0.3534], ["H", 0.3333, 0.5, 0.3534], ["H", 0.5, 0.8333, 0.3534], ["H", 0.5, 0.3333, 0.3534], ["H", 0.6667, 0.6667, 0.3534], ["H", 0.8333, 0.0, 0.3534], ["H", 0.6667, 0.1667, 0.3534], ["H", 0.8333, 0.5, 0.3534], ["H", 0.0, 0.8333, 0.3534], ["H", 0.0, 0.3333, 0.3534], ["Si", 0.0021, 0.5018, 0.0012], ["Si", 0.1683, 0.8323, 0.9999], ["Si", 0.0008, 0.0042, 0.0003], ["Si", 0.1722, 0.3342, 0.9997], ["Si", 0.3294, 0.6627, 0.9998], ["Si", 0.3298, 0.1615, 0.9996], ["Si", 0.5004, 0.5052, 0.9983], ["Si", 0.6693, 0.834, 0.9998], ["Si", 0.4996, 0.0047, 0.9998], ["Si", 0.6689, 0.3342, 0.0019], ["Si", 0.8285, 0.6625, 0.9993], ["Si", 0.8303, 0.166, 0.0009], ["C", 0.1668, 0.6671, 0.015], ["C", 0.3326, 0.999, 0.0147], ["C", 0.1679, 0.1672, 0.0147], ["C", 0.3348, 0.5005, 0.0145], ["C", 0.4998, 0.8343, 0.012], ["C", 0.4987, 0.3342, 0.0121], ["C", 0.6663, 0.6668, 0.0141], ["C", 0.8331, 0.0009, 0.0145], ["C", 0.6658, 0.1668, 0.0154], ["C", 0.8346, 0.5013, 0.015], ["C", 0.9984, 0.8327, 0.0121], ["C", 0.0018, 0.3328, 0.013], ["Si", 0.1668, 0.6669, 0.0572], ["Si", 0.3332, 0.9997, 0.057], ["Si", 0.167, 0.1669, 0.057], ["Si", 0.3338, 0.4999, 0.0568], ["Si", 0.4998, 0.8335, 0.0561], ["Si", 0.4991, 0.3336, 0.0562], ["Si", 0.6664, 0.6664, 0.0567], ["Si", 0.8332, 0.0, 0.057], ["Si", 0.6662, 0.1662, 0.0574], ["Si", 0.8337, 0.5007, 0.0573], ["Si", 0.9994, 0.8329, 0.0562], ["Si", 0.0006, 0.3331, 0.0566], ["C", 0.1667, 0.5, 0.071], ["C", 0.3333, 0.8333, 0.071], ["C", 0.1667, 1.0, 0.071], ["C", 0.3333, 0.3333, 0.071], ["C", 0.5, 0.6667, 0.071], ["C", 0.5, 0.1667, 0.071], ["C", 0.6667, 0.5, 0.071], ["C", 0.8333, 0.8333, 0.071], ["C", 0.6667, 1.0, 0.071], ["C", 0.8333, 0.3333, 0.071], ["C", 0.0, 0.6667, 0.071], ["C", 0.0, 0.1667, 0.071], ["Si", 0.1667, 0.5, 0.1139], ["Si", 0.3333, 0.8333, 0.1139], ["Si", 0.1667, 1.0, 0.1139], ["Si", 0.3333, 0.3333, 0.1139], ["Si", 0.5, 0.6667, 0.1139], ["Si", 0.5, 0.1667, 0.1139], ["Si", 0.6667, 0.5, 0.1139], ["Si", 0.8333, 0.8333, 0.1139], ["Si", 0.6667, 1.0, 0.1139], ["Si", 0.8333, 0.3333, 0.1139], ["Si", 0.0, 0.6667, 0.1139], ["Si", 0.0, 0.1667, 0.1139], ["C", 0.1667, 0.6667, 0.1281], ["C", 0.3333, 0.0, 0.1281], ["C", 0.1667, 0.1667, 0.1281], ["C", 0.3333, 0.5, 0.1281], ["C", 0.5, 0.8333, 0.1281], ["C", 0.5, 0.3333, 0.1281], ["C", 0.6667, 0.6667, 0.1281], ["C", 0.8333, 0.0, 0.1281], ["C", 0.6667, 0.1667, 0.1281], ["C", 0.8333, 0.5, 0.1281], ["C", 0.0, 0.8333, 0.1281], ["C", 0.0, 0.3333, 0.1281], ["Si", 0.1667, 0.6667, 0.1708], ["Si", 0.3333, 0.0, 0.1708], ["Si", 0.1667, 0.1667, 0.1708], ["Si", 0.3333, 0.5, 0.1708], ["Si", 0.5, 0.8333, 0.1708], ["Si", 0.5, 0.3333, 0.1708], ["Si", 0.6667, 0.6667, 0.1708], ["Si", 0.8333, 0.0, 0.1708], ["Si", 0.6667, 0.1667, 0.1708], ["Si", 0.8333, 0.5, 0.1708], ["Si", 0.0, 0.8333, 0.1708], ["Si", 0.0, 0.3333, 0.1708], ["C", 1.0, 0.5, 0.1849], ["C", 0.1667, 0.8333, 0.1849], ["C", 0.0, 0.0, 0.1849], ["C", 0.1667, 0.3333, 0.1849], ["C", 0.3333, 0.6667, 0.1849], ["C", 0.3333, 0.1667, 0.1849], ["C", 0.5, 0.5, 0.1849], ["C", 0.6667, 0.8333, 0.1849], ["C", 0.5, 1.0, 0.1849], ["C", 0.6667, 0.3333, 0.1849], ["C", 0.8333, 0.6667, 0.1849], ["C", 0.8333, 0.1667, 0.1849], ["Si", 1.0, 0.5, 0.2277], ["Si", 0.1667, 0.8333, 0.2277], ["Si", 0.0, 0.0, 0.2277], ["Si", 0.1667, 0.3333, 0.2277], ["Si", 0.3333, 0.6667, 0.2277], ["Si", 0.3333, 0.1667, 0.2277], ["Si", 0.5, 0.5, 0.2277], ["Si", 0.6667, 0.8333, 0.2277], ["Si", 0.5, 1.0, 0.2277], ["Si", 0.6667, 0.3333, 0.2277], ["Si", 0.8333, 0.6667, 0.2277], ["Si", 0.8333, 0.1667, 0.2277], ["C", 0.1667, 0.6667, 0.242], ["C", 0.3333, 0.0, 0.242], ["C", 0.1667, 0.1667, 0.242], ["C", 0.3333, 0.5, 0.242], ["C", 0.5, 0.8333, 0.242], ["C", 0.5, 0.3333, 0.242], ["C", 0.6667, 0.6667, 0.242], ["C", 0.8333, 0.0, 0.242], ["C", 0.6667, 0.1667, 0.242], ["C", 0.8333, 0.5, 0.242], ["C", 0.0, 0.8333, 0.242], ["C", 0.0, 0.3333, 0.242], ["H", 0.1667, 0.6667, 0.2662], ["H", 0.3333, 0.0, 0.2662], ["H", 0.1667, 0.1667, 0.2662], ["H", 0.3333, 0.5, 0.2662], ["H", 0.5, 0.8333, 0.2662], ["H", 0.5, 0.3333, 0.2662], ["H", 0.6667, 0.6667, 0.2662], ["H", 0.8333, 0.0, 0.2662], ["H", 0.6667, 0.1667, 0.2662], ["H", 0.8333, 0.5, 0.2662], ["H", 0.0, 0.8333, 0.2662], ["H", 0.0, 0.3333, 0.2662], ["O", 0.1338, 0.8178, 0.6565], ["Nb", 0.1513, 0.7561, 0.745], ["O", 0.7156, 0.5952, 0.9047], ["O", 0.7998, 0.2774, 0.714], ["O", 0.8065, 0.1541, 0.9637], ["O", 0.3762, 0.5076, 0.8651], ["Al", 0.0073, 0.8578, 0.676], ["O", 0.7086, 0.3525, 0.8118], ["O", 0.6862, 0.0502, 0.9152], ["O", 0.9879, 0.6265, 0.9186], ["Al", 0.6674, 0.1818, 0.9415], ["O", 0.8221, 0.8537, 0.9162], ["Al", 0.8961, 0.6588, 0.8901], ["O", 0.2076, 0.3599, 0.7622], ["O", 0.1319, 0.0092, 0.8055], ["Al", 0.6932, 0.1752, 0.8196], ["Al", 0.1766, 0.6104, 0.686], ["O", 0.6794, 0.8465, 0.6558], ["Al", 0.3918, 0.7274, 0.9014], ["Al", 0.5691, 0.0475, 0.887], ["Al", 0.3112, 0.0566, 0.8208], ["O", 0.1715, 0.6214, 0.7681], ["O", 0.7646, 0.3449, 0.9153], ["O", 0.3126, 0.6306, 0.658], ["O", 0.1496, 0.591, 0.8399], ["O", 0.0025, 0.4853, 0.6605], ["O", 0.1523, 0.3103, 0.6555], ["O", 0.0171, 0.8254, 0.7549], ["O", 0.7721, 0.8346, 0.794], ["Al", 0.3853, 0.5128, 0.6836], ["O", 0.0179, 0.1559, 0.9174], ["O", 0.0026, 0.5149, 0.964], ["O", 0.3287, 0.1619, 0.654], ["O", 0.4781, 0.1197, 0.9102], ["O", 0.1987, 0.334, 0.9626], ["O", 0.8267, 0.1096, 0.8245], ["Al", 0.1637, 0.6587, 0.9381], ["Al", 0.7614, 0.5436, 0.8233], ["Al", 0.5526, 0.5428, 0.8801], ["O", 0.5423, 0.6742, 0.7029], ["O", 0.0075, 0.0324, 0.9636], ["O", 0.1419, 0.9877, 0.7011], ["Al", 0.1769, 0.1712, 0.9391], ["O", 0.5647, 0.228, 0.7562], ["Al", 0.1912, 0.3215, 0.7235], ["O", 0.3572, 0.5344, 0.8071], ["O", 0.4183, 0.102, 0.7094], ["O", 0.693, 0.3369, 0.9652], ["Al", 0.9659, 0.8631, 0.7912], ["Al", 0.7124, 0.7468, 0.682], ["O", 0.4652, 0.6847, 0.7607], ["Al", 0.9868, 0.1574, 0.8456], ["Nb", 0.2064, 0.4499, 0.8445], ["Al", 0.1798, 0.1873, 0.7849], ["O", 0.6432, 0.6204, 0.8421], ["O", 0.5383, 0.3625, 0.8765], ["Al", 0.8165, 0.0261, 0.7883], ["O", 0.7257, 0.1159, 0.776], ["Al", 0.4255, 0.8809, 0.832], ["O", 0.6763, 0.1918, 0.8618], ["O", 0.3793, 0.2191, 0.7961], ["Al", 0.3748, 0.1082, 0.7488], ["Al", 0.5664, 0.3322, 0.7872], ["O", 0.5029, 0.5327, 0.9609], ["Al", 0.4514, 0.9673, 0.6951], ["Al", 0.1176, 0.9832, 0.8761], ["Al", 0.0839, 0.7162, 0.8368], ["Nb", 0.5703, 0.6698, 0.8056], ["Al", 0.4932, 0.7789, 0.7263], ["O", 0.6914, 0.8348, 0.9628], ["O", 0.8346, 0.7021, 0.6583], ["O", 0.3342, 0.7811, 0.7093], ["Nb", 0.8471, 0.0211, 0.9324], ["O", 0.6307, 0.5214, 0.7906], ["O", 0.1342, 0.2636, 0.8187], ["O", 0.3056, 0.1328, 0.9628], ["O", 0.3394, 0.3344, 0.7026], ["O", 0.5015, 0.0363, 0.9627], ["O", 0.5059, 0.5176, 0.656], ["Al", 0.0011, 0.159, 0.6717], ["O", 0.5322, 0.8123, 0.8179], ["O", 0.3029, 0.6345, 0.9635], ["O", 0.2273, 0.4926, 0.707], ["O", 0.9729, 0.0482, 0.7688], ["O", 0.9369, 0.697, 0.8121], ["O", 0.8007, 0.6321, 0.9619], ["O", 0.8541, 0.1817, 0.6575], ["O", 0.0655, 0.6536, 0.7098], ["O", 0.5857, 0.9763, 0.7224], ["O", 0.0448, 0.7939, 0.8693], ["O", 0.186, 0.8295, 0.963], ["Al", 0.3808, 0.212, 0.8935], ["O", 0.9878, 0.0157, 0.8621], ["Al", 0.6799, 0.1586, 0.7403], ["Al", 0.8442, 0.4945, 0.943], ["O", 0.2531, 0.8601, 0.8258], ["O", 0.5154, 0.6563, 0.9107], ["O", 0.3137, 0.9283, 0.7587], ["O", 0.498, 0.0602, 0.8189], ["O", 0.3157, 0.8241, 0.9193], ["Al", 0.8301, 0.3272, 0.6769], ["Al", 0.3057, 0.1572, 0.6914], ["Al", 0.7038, 0.3551, 0.8789], ["O", 0.4673, 0.8702, 0.8712], ["O", 0.8717, 0.852, 0.7052], ["O", 0.2937, 0.102, 0.8595], ["O", 0.3253, 0.3208, 0.9161], ["O", 0.2365, 0.5593, 0.9125], ["O", 0.9983, 0.005, 0.6542], ["Al", 0.3251, 0.9832, 0.9384], ["O", 0.0325, 0.1628, 0.7107], ["O", 0.2031, 0.0397, 0.913], ["Al", 0.3315, 0.4853, 0.9367], ["O", 0.8294, 0.5214, 0.8601], ["Al", 0.6765, 0.6865, 0.9371], ["Al", 0.027, 0.9969, 0.7306], ["Al", 0.2867, 0.5454, 0.771], ["O", 0.4883, 0.9861, 0.6575], ["O", 0.0484, 0.319, 0.8662], ["O", 0.2216, 0.1345, 0.7478], ["O", 0.6917, 0.3321, 0.6574]]}, "definitions": "The barrier for holes is the channel's valence edge less the insulator's, and that for electrons is the insulator's conduction edge less the channel's. By our own rule, the glass's valence edge passes over one filled level for every 20 anions, which in oxides usually puts it 0.2 to 0.7 eV under the highest, and with nitrogen can put it further. Its conduction edge passes over up to as many empty levels that are spread over fewer than ten atoms.", "run_times": ["r²SCAN and HSE06 on the channel's crystal (8 atoms): 8 s on 16 vCPUs (Intel Xeon).", "melt, quench and vibrations of the glass with PET-MAD, 6 runs (120 atoms): 2,654 to 5,078 s each on 4 vCPUs (AMD EPYC).", "r²SCAN relaxation of the glass in the DFT code, 6 runs (120 atoms): 116 to 517 s each on 16 vCPUs (AMD EPYC, Intel Xeon).", "levels of the glass in the DFT code, once with HSE06 and twice with dielectric-dependent PBE0, 6 runs (120 atoms): 138 to 268 s each on 16 vCPUs (AMD EPYC).", "melt and quench of the insulator on the channel with PET-MAD, 10 runs (289 atoms): 871 to 1,598 s each on 16 vCPUs (AMD EPYC, Intel Xeon).", "r²SCAN relaxation of the stack in the DFT code, 10 runs (385 atoms): 199 to 617 s each on 16 vCPUs (AMD EPYC, Intel Xeon)."]}